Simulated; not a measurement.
{"fragment": "SiIOH", "formula": "SiHOI", "face": "Mo₅Si₃(110)", "about": "Part of a network of reactions for the thermal atomic layer deposition of Mo5Si3 on itself. The slab was cut from the crystal at rev-vdW-DF2's lattice (a = 9.661, c = 4.905 Å), and is 6.8 Å thick, with its lowest 39% of atoms held and Si outermost. In rev-vdW-DF2 it had the lowest surface energy of 18 endings of 3 low-index faces that aren't polar, each in its smallest cell, at chemical potentials midway between those of the film's equilibria with its two neighbouring solids. In rev-vdW-DF2's tests of this slab with Cl, CO and an adatom, a finer k-mesh than the energies' moved an energy of adsorption by up to 0.01 eV (0.7%), a wider cell (where the site was the same) by 0.010 eV (0.5%), and more held layers by 0.11 eV (5.8%), where the percentages are of those energies' mean size.", "method": "Plane-wave PAW DFT. rev-vdW-DF2 made the structures and vibrations, from starts that learned potentials proposed, and r²SCAN+rVV10, optB88-vdW and RPBE are single points on those structures. optB88-vdW is close kin to rev-vdW-DF2, so their agreement shows little, and RPBE has no dispersion, so it binds large fragments too weakly. A star marks what is adsorbed. Each fragment is alone in its cell on a clean face, where a film that grows is crowded and rough. Energies are electronic, with no zero-point energy unless they say so. The slab is Mo30Si24, with its lowest 21 atoms held, in a cell of 1.01 nm² by 25 Å, with a dipole correction. Its k-mesh is 2×2 shifted for structures and 3×3 for energies, which are extrapolated from a Gaussian smearing of 0.2 eV. Each energy had a search for lower electronic states. rev-vdW-DF2's also tested for a magnet, and the other methods have spin only where it found one. Free molecules and solids were relaxed in rev-vdW-DF2 too, in cells and meshes of their own, and each method has one cutoff for them and the slab. Atoms count as bonded within 1.22 times the sum of their covalent radii plus 0.1 Å, and hollows of different stacking aren't told apart. Wavenumbers are with the slab held still, so by the reduced mass the stretch of a bond to one of its atoms is too low, by up to about half where that atom is much the lighter.", "search": "The learned potential PET-MAD relaxed 112 starts, which were made by docking it at random sites. It then tried 64 changes to the lowest. Another learned potential relaxed 144 more starts. DFT relaxed 5 of the proposed structures.", "known_errors": ["Against 9 binding energies of H, O and small molecules on Ru, Rh and Ir, derived from measurements, the mean absolute error was 0.33 eV (29% of the mean size) in rev-vdW-DF2, 0.49 (43%) in r²SCAN+rVV10, 0.33 (29%) in optB88-vdW and 0.29 (25%) in RPBE. In rev-vdW-DF2, all of them were too strong. RPBE's error is mostly that of NH₃ and two alkanes, which it binds too weakly or not at all. In rev-vdW-DF2, 7 differences between them of over 0.2 eV (0.61 on average) were 25% off, and 100% had the right sign. So rev-vdW-DF2 missed our pass mark (0.2 eV and 25%, with differences under 50% off and 85% right in sign). Trends between faces are barely tested. No measured case had a halogen, a precursor or a large ligand, or was on Mo or a compound.", "A random 75 early fragments were searched again, about three times as hard and from another seed. In rev-vdW-DF2 that found a state over 0.1 eV lower (3% of a mean formation energy) in 6 of them, by at most 0.8 eV. The larger ones among them had had about 50 to 65 starts on PET-MAD, where later ones have 112."], "first_starts_that_became_something_else_on_PET-MAD": {"SiOH* + I*": 32, "OH* + I* + Si*": 2}, "formation_energy_eV": {"reaction": "H2O(g) + SiH4(g) + HI(g) → SiIOH* + 3 H2(g)", "rev-vdW-DF2": -2.7, "r²SCAN+rVV10": -2.78, "optB88-vdW": -2.75, "RPBE": -1.79, "range": "0.99 eV, 40% of their mean size (0.08 eV without RPBE)", "signs": "agree"}, "in_rev-vdW-DF2": {"bonded": "Si to 2 Mo", "bonds_to_the_slab_Å": {"Si3–Mo(s)": [2.51, 2.51]}, "own_bonds_Å": {"O1–H2": 0.97, "O1–Si3": 1.66, "Si3–I4": 2.53}, "bader_charge_e": -0.19, "bader_charges_e": {"O1": -1.38, "H2": 0.57, "Si3": 1.13, "I4": -0.51}, "work_function_eV": {"clean": 4.92, "with_it": 4.91}, "d_band_centre_of_the_bonded_atoms_when_clean_eV": -0.32, "largest_move_of_a_slab_atom_Å": 0.14, "wavenumbers_cm-1": "23 26 68 98 180 194 208 245 355 773 854 3705", "poses_and_their_eV_above_it_on_the_structures_mesh": [["Si to 2 Mo", 0.0], ["Si to 2 Mo", 0.05], ["O to 1 Mo; Si to 2 Mo and 1 Si", 0.36], ["Si to 2 Si; I to 1 Mo", 0.45]], "structure_Å": "O1 0.00 0.00 2.25; H2 0.15 -0.15 3.20; Si3 0.94 -0.87 1.20; I4 2.42 -2.25 2.73; Mo(s) 1.90 0.15 -0.88; Mo(s) -0.01 -1.91 -0.88"}, "run_times": ["a search for a fragment's poses with the learned potential PET-MAD (58 atoms): 309 s on 16 vCPUs (AMD EPYC).", "relaxations with a learned potential, and not DFT (58 atoms): 16 s on one shared H100.", "rev-vdW-DF2 relaxation of a slab, 6 runs (54 to 58 atoms): 20 to 80 s each on 16 vCPUs (AMD EPYC).", "rev-vdW-DF2 single point on a slab, with a search for lower electronic states, 3 runs (54 to 58 atoms): 17 to 179 s each on 16 vCPUs (AMD EPYC, Intel Xeon).", "r²SCAN+rVV10 single point on a slab, with a search for lower electronic states, 2 runs (54 to 58 atoms): 51 to 110 s each on 16 vCPUs (AMD EPYC).", "optB88-vdW single point on a slab, with a search for lower electronic states, 2 runs (54 to 58 atoms): 41 to 58 s each on 16 vCPUs (Intel Xeon).", "RPBE single point on a slab, with a search for lower electronic states, 2 runs (54 to 58 atoms): 27 to 41 s each on 16 vCPUs (AMD EPYC, Intel Xeon).", "rev-vdW-DF2 force constants of an adsorbate by finite differences in the DFT code (58 atoms): 256 s on 16 vCPUs (AMD EPYC)."]}